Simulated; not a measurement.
{"formula": "AgInTe2", "space_group": "I-42d", "property": "Raman spectrum", "method": {"name": "harmonic modes at Γ, from force constants by displacements in r²SCAN+rVV10, and Born charges and Raman tensors by perturbation theory in r²SCAN, with Placzek's formula for a powder's areas at 532 nm and 300 K, off resonance", "program": "The DFT code, with our own scripts for the modes, their symmetries and their areas", "known_error": "In our tests on 40 insulators, half of 110 measured Raman lines were met within 1.4%, and nine in ten within 7%."}, "notes": ["Strongest means of largest area. Widths aren't calculated, and a narrow line may stand taller.", "Stability away from Γ wasn't calculated.", "The values leave out spin–orbit coupling.", "The remaining notes are on the crystal's structure and ground state.", "r²SCAN+rVV10 puts Cu's and Ag's filled d levels too high, so such a compound's gap is typically 0.6 to 1.1 eV too narrow, and can close.", "With spin–orbit coupling a gap in r²SCAN+rVV10 is usually too narrow, so it needn't be nearer the real one than the gap without."], "caution": "Some of these results are doubtful; see the notes after them.", "structure": {"cell": {"a": 6.481, "c": 12.74}, "sites": [["Ag", "4a", 0, 0, 0], ["In", "4b", 0, 0, 0.5], ["Te", "8d", 0.2459, 0.25, 0.125]], "relaxed_in": "r²SCAN+rVV10", "starting_structure": "a measured one from the Crystallography Open Database"}, "values": {"lines_allowed_by_symmetry": 13, "strongest_line_cm-1": null, "strongest_line_percent_of_area": null, "strongest_line_efficiency_1e-9_per_cm_per_sr": null, "total_efficiency_1e-9_per_cm_per_sr": null, "lines": [{"frequency_cm-1": 26, "symmetry": "E", "area_percent_of_strongest": null, "kinetic_energy_and_motion": "Ag 52%, Te 39%"}, {"frequency_cm-1": 51, "symmetry": "E", "area_percent_of_strongest": null, "kinetic_energy_and_motion": "In 43%, Te 41%, Ag 15%"}, {"frequency_cm-1": 124, "symmetry": "A1", "area_percent_of_strongest": null, "kinetic_energy_and_motion": "Te 100%"}, {"frequency_cm-1": 131, "symmetry": "B2", "area_percent_of_strongest": null, "kinetic_energy_and_motion": "Te 55%, Ag 39%; stretches Ag–Te"}, {"frequency_cm-1": 134, "symmetry": "E", "area_percent_of_strongest": null, "kinetic_energy_and_motion": "Te 59%, Ag 39%; stretches Ag–Te"}, {"frequency_cm-1": 165, "symmetry": "E", "area_percent_of_strongest": null, "kinetic_energy_and_motion": "In 57%, Te 43%; stretches In–Te"}, {"frequency_cm-1": 167, "symmetry": "B2", "area_percent_of_strongest": null, "kinetic_energy_and_motion": "Te 58%, In 41%; stretches In–Te"}, {"frequency_cm-1": 168, "symmetry": "E", "area_percent_of_strongest": null, "kinetic_energy_and_motion": "Te 52%, In 48%; stretches In–Te"}, {"frequency_cm-1": 168, "symmetry": "B1", "area_percent_of_strongest": null, "kinetic_energy_and_motion": "In 51%, Te 48%; stretches In–Te"}], "other_lines_cm-1": [42, 50, 105, 117], "optical_modes_by_where_symmetry_allows_them": {"Raman": "A1 + 3B1", "Raman and infrared": "3B2 + 6E", "neither Raman nor infrared": "2A2"}, "mean_electronic_permittivity": null}, "measured": ["The measured highest infrared-active phonon that isn't an LO mode is 168 cm⁻¹, by far-infrared reflectivity, on a polycrystal (Nikolic et al., Fizika, 1978).", "A measured frequency includes anharmonicity, which a harmonic one leaves out, and a mode that the measurement doesn't see can lie higher."], "ground_state": {"method": "r²SCAN+rVV10", "program": "dft", "energy_above_hull_meV_per_atom": 0, "magnetic_order": "none"}, "notes_on_the_results": {"notes": ["Of the 13 lines, 9 are described in full.", "In r²SCAN+rVV10 the least direct gap is only 0.56 eV, which is too small for us to rely on a response of third order.", "The program's own bound on the numerical error of the Raman tensors, in r²SCAN, stayed over a quarter of their largest entry on the meshes that were tried. That happens where the bands are light and the gap is narrow, and here the gap on the k-mesh is about 0.6 eV.", "The response to a field didn't converge with the k-points.", "The DFT code puts the error of ε∞ at 2.4. So the lines' areas, the permittivity and any longitudinal frequency are unsettled, and nothing that rests on them counts as a value.", "Its lines under 50 cm⁻¹ aren't counted among the strongest, in the shares or in the efficiencies. They lie close to the laser's own line, and their areas go nearly as the inverse square of an unsure frequency. As calculated, and in percent of the strongest line above 50 cm⁻¹, those areas are 5 at 26 and 1 at 42 cm⁻¹.", "By the unsettled areas, the line of largest area above 50 cm⁻¹, at 124 cm⁻¹ and of symmetry A1, has an efficiency of 24026 × 10⁻⁹ per cm and steradian, and 75% of the area of all the transverse lines above 50 cm⁻¹. Together, they have 32062 in the same unit.", "The Raman tensors hadn't settled with the k-points and the real-space grids. The DFT code bounds their error by 227% of the largest entry, and a strength goes as their square.", "With a least direct gap of only 0.56 eV in r²SCAN+rVV10, the Raman strengths are rough, and in our test a gap of 1.2 eV gave ZnO the wrong strongest line. They grow fast as a gap narrows, so any error in the gap shows in them, and a laser of 2.33 eV that is near the real gap, or above it, gives other strengths, by resonance.", "Polar modes are given at their transverse frequencies, with only the Raman area that is scattered near those. Their longitudinal and oblique waves scatter at other frequencies, up to 179 cm⁻¹, and are left out of the lines, the total and the shares."]}, "run_times": {"this_property": ["r²SCAN+rVV10 finite-difference Γ-point phonons with their ground state, 2 runs (8 atoms): 3.4 min (147 k-points) and 5.0 min (600 k-points) on 16 vCPUs (AMD EPYC).", "r²SCAN DFPT permittivity and Born charges with their ground state, 2 runs (8 atoms): 5.5 min (147 k-points, 320-point k-mesh for the field's response in a reduced basis) and 19 min (600 k-points, 1,920-point k-mesh for the field's response in a reduced basis) on 16 vCPUs (Intel Xeon).", "r²SCAN DFPT Raman tensors and χ⁽²⁾ with their ground state, 2 runs (8 atoms, 8×8×8 k-mesh for the field's response in a reduced basis): 14 min (4×4×4 k-mesh) and 26 min (5×5×5 k-mesh) on 16 vCPUs (AMD EPYC).", "r²SCAN single point (8 atoms, 147 k-points): 17 s on 4 vCPUs (Intel Xeon).", "Together these used 19 vCPU-hours."]}}